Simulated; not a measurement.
{"formula": "Rb2CO3", "space_group": "P2_1/c", "property": "a structure, formation energy and energy above competing phases from up to four learned potentials", "method": {"name": "a look by learned potentials, starting from the crystal as relaxed in r²SCAN", "program": "UPET 0.3.1; MACE 0.3.16; ASE 3.30", "run_in": "the learned potential PET-MAD", "as_run": ["Learned potentials relaxed the crystal again, with its symmetry kept, so the structure and all values here come from their relaxations and not from DFT's. They give no moments and no gap. This is PET-MAD's structure."], "in_general": "Up to four learned potentials, and not DFT, relax the crystal, its elements and its likeliest competing phases: PET-MAD 1.6 and PET-OMATPES, which learned r²SCAN, and PET-OMat and MACE-MPA-0, which learned PBE. The first that suits it gives the values. None has dispersion or tells magnetic orders apart. For nine in ten dense, nonmagnetic crystals, volume was within 1% of r²SCAN's, and energy above competing phases within 25 meV per atom. ASE relaxes each structure, and our own scripts compare their energies. A gas is taken as a solid, with a fixed correction to r²SCAN's gas in the potentials that learned that functional."}, "notes": ["potential | learned from | space group | volume (Å³ per atom) | formation energy (eV per atom) | height above the lowest mixture (meV per atom) | height above the formula's lowest other listed structure (meV per atom)", "Fixed settings of the potentials' relaxations of a crystal and its competing phases, unless a run says otherwise: BFGS moves the atoms and the cell together, in steps of up to 0.15 Å, until the forces are under 0.003 eV/Å or ten energies in a row lie within 0.04 meV per atom. It stops after 300 steps, or fewer in a cell of over 20 atoms, and has then settled only if its energy moved by under 2 meV per atom in the last fifth of those steps."], "structure": {"cell": {"a": 5.866, "b": 10.044, "c": 7.399, "beta": 98.32}, "sites": [["Rb", "4e", 0.2371, 0.2258, 0.474], ["Rb", "4e", 0.2596, 0.5824, 0.3102], ["C", "4e", 0.2521, 0.5823, 0.7401], ["O", "4e", 0.089, 0.6332, 0.8177], ["O", "4e", 0.2379, 0.0397, 0.1826], ["O", "4e", 0.4301, 0.6528, 0.7164]], "relaxed_in": "r²SCAN", "starting_structure": "a measured one from the Crystallography Open Database"}, "values": {"volume_in_a_learned_potential_at_its_own_relaxed_structure_in_Å³_per_atom": 18.11, "formation_energy_in_a_learned_potential_at_its_own_relaxed_structures_in_eV_per_atom": -1.892, "energy_above_competing_phases_in_a_learned_potential_at_its_own_relaxed_structures_in_meV_per_atom": -287}, "notes_on_the_results": {"notes": ["Learned potentials relaxed the crystal again, with its symmetry kept, so the structure and all values here come from their relaxations and not from DFT's. They give no moments and no gap. This is PET-MAD's structure.", "Relaxed Rb₂CO₃: space group P2_1/c, 24 atoms in the primitive cell, 18.11 Å³ per atom, 3.53 g/cm³", "{\"group\": \"P2_1/c\", \"cell\": {\"a\": 5.84, \"b\": 9.973, \"c\": 7.535, \"beta\": 97.95}, \"sites\": [[\"Rb\", \"4e\", 0.2383, 0.2216, 0.4762], [\"Rb\", \"4e\", 0.2592, 0.583, 0.3176], [\"C\", \"4e\", 0.2512, 0.5822, 0.7361], [\"O\", \"4e\", 0.0832, 0.6332, 0.8084], [\"O\", \"4e\", 0.2406, 0.0411, 0.1816], [\"O\", \"4e\", 0.4302, 0.6539, 0.7151]]}", "Neighbours: Rb1 has 6 O at 2.79 to 3.02 Å [RbO₆ octahedron, angles 79 to 114°]. Rb2 has 8 O at 2.95 to 3.10 Å and 1 C at 3.16 Å [3 more C at 3.37 to 3.39 Å]. C has 3 O (2 at 1.29 and 1 at 1.30 Å) and 1 Rb at 3.16 Å. O1 has 1 C at 1.29 Å and 4 Rb at 2.79 to 3.02 Å. O2 has 1 C at 1.30 Å and 5 Rb at 2.83 to 3.02 Å. O3 has 1 C at 1.29 Å and 5 Rb at 2.85 to 3.10 Å. The shortest Rb–Rb distance is 3.67 Å.", "PET-MAD | r²SCAN | P2_1/c | 18.11 | −1.892 | −287 | −5", "PET-OMATPES | r²SCAN | P2_1/c | 17.95 | −1.892 | −283 | −4", "PET-OMat | PBE | P2_1/c | 19.29 | −1.743 | −258 | −2", "MACE-MPA-0 | PBE | P2_1/c | 19.27 | −1.698 | −257 | −1", "Each potential's energies are on its own scale. It relaxed the elements too, and the listed phases that were likeliest to compete: 9 compounds of other formulas and 2 other structures of this formula. In PET-MAD the energy above these competing phases is −287 meV per atom, which is the height above the mixture. The crystal lies within 5 meV per atom of the lowest other listed structure in that potential, which counts as a tie.", "In PET-MAD, the lowest mixture is 50% Rb₂C₂O₅ (from our own calculations, space group P2_1) and 50% Rb₄CO₄ (from the Materials Project, space group P2_1), by atoms. In PET-OMATPES, PET-OMat and MACE-MPA-0, it is 46% Rb₃(CO₃)₂ (from Alexandria, space group Pnnm), 38% Rb₄CO₄ (from the Materials Project, space group P2_1) and 17% Rb₂C₂O₄ (from the Materials Project, space group P2_1/c), by atoms. In PET-MAD and PET-OMATPES, the formula's lowest other listed structure is Rb₂CO₃ (structure by analogy, space group C2/c). In PET-OMat and MACE-MPA-0, it is Rb₂CO₃ (from the Materials Project, space group Pnma).", "Relaxing the crystal took 30 steps in PET-MAD, 31 steps in PET-OMATPES (from PET-MAD's result), 43 steps in PET-OMat and 44 steps in MACE-MPA-0."]}, "run_times": {"this_calculation": ["The learned potentials MACE-MPA-0, PET-MAD, PET-OMat and PET-OMATPES, relaxation in each, 17 runs: from 16 s (1 atom) to 72 s (32 atoms) on 4 vCPUs, summing to 11 min."]}}